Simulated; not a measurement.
{"formula": "Rb2KInSb2", "space_group": "Ibam", "property": "refractive index and optical absorption", "method": {"name": "r²SCAN+rVV10 by independent particles, moved to HSE06's gap, without excitons, local fields, phonons or spin–orbit coupling", "program": "dft", "known_error": "In our tests on 54 crystals with direct gaps over 1.2 eV, it missed the refractive index measured below the gap by 3% on average, while Abbe numbers were about a quarter too high, and absorption near the edge was often only half the measured."}, "notes": ["If p, d or f levels of Sb form a band edge, spin–orbit coupling mixes them, which can shrink the spread between polarisations.", "The onsets share the error of HSE06's gap. In our tests on 150 semiconductors to which it gave 1 to 4 eV, HSE06 missed the measured gap by 0.3 eV on average, and was up to about 1 eV too narrow in ionic ones.", "The remaining notes are on the crystal's structure and ground state.", "Without spin–orbit coupling, a narrow gap in r²SCAN+rVV10 of a compound of Sb, Te, Hg or Tl can be too wide as well as too narrow.", "With spin–orbit coupling a gap in r²SCAN+rVV10 is usually too narrow, so it needn't be nearer the real one than the gap without."], "caution": "Some of these results are doubtful; see the notes after them.", "structure": {"cell": {"a": 7.94, "b": 16.108, "c": 7.497}, "sites": [["Rb", "8j", 0.2389, 0.3284, 0], ["K", "4a", 0, 0, 0.25], ["In", "4b", 0.5, 0, 0.25], ["Sb", "8j", 0.1971, 0.5998, 0]], "relaxed_in": "r²SCAN+rVV10", "starting_structure": "a calculated one from the Open Quantum Materials Database"}, "values": {"refractive_index_at_long_wavelengths": 2.74, "electronic_permittivity": 7.51, "refractive_index_at_589_nm": 3.2, "refractive_index_at_589_nm_by_polarisation": {"along a": 3.05, "along b": 3.04, "along c": 3.5}, "birefringence_at_long_wavelengths": 0.162, "birefringence_at_589_nm": 0.463, "abbe_number": null, "onset_of_direct_absorption_at_1_per_μm_eV": 1.52, "onset_above_band_gap_eV": 0.12, "onset_of_direct_absorption_at_10_per_μm_eV": 1.81, "direct_absorption_at_589_nm_per_μm": 12, "efficiency_of_an_ideal_solar_cell_0.5_μm_thick_by_direct_absorption_percent": 29.7}, "ground_state": {"method": "r²SCAN+rVV10", "program": "dft", "energy_above_hull_meV_per_atom": 0, "magnetic_order": "none"}, "notes_on_the_results": {"notes": ["Every transition is moved up by 0.23 eV, which makes the least direct gap 1.40 eV, as in HSE06. That is also its band gap.", "The transition across r²SCAN+rVV10's least direct gap, at Γ, is allowed: its Kane energy 2|p|²/m is 2.32 eV, as a mean over polarisations (7.0 along a, 0.00 along b and 0.00 along c). Another strong transition lies only 0.15 eV higher, and isn't counted.", "Some polarisation reaches 1 per μm at 1.43 eV, and at 1.59 eV all of them do, a spread of 0.16 eV. By axis, it is first reached at 1.43 eV along a, 1.54 eV along b and 1.59 eV along c.", "Up to 8 eV, the mean ε₂, smoothed by 0.1 eV, has a peak of 13 at 3.6 eV.", "Light of 589 nm lies above the direct gap, so the index there is the real part of a complex one, which we haven't tested and which can change fast with the wavelength. The mean index doesn't rise from 656 nm to 486, where it is 3.29 and 3.06, so it has no Abbe number.", "Sunlight (AM1.5G) offers 33.0 mA/cm² above the band gap of 1.40 eV, of which a film 500 nm thick on a mirror, with no reflection at its front, absorbs 29.3. With only the radiative loss of a perfect absorber with that gap, a film's efficiency would be 29.7%.", "Spin–orbit coupling, which is left out, narrows the least direct gap by 0.16 eV, and may move the onsets by as much."]}, "run_times": {"this_property": ["HSE06 single point with band energies (12 atoms, 32 k-points, bands at 6 k-points): 21 s on 32 vCPUs (Intel Xeon).", "r²SCAN+rVV10 single point with independent-particle optics (12 atoms, 32 k-points, 150 bands, k·p interpolation between the k-points): 99 s on 4 vCPUs (Intel Xeon).", "r²SCAN+rVV10 single point with independent-particle optics (12 atoms, 32 k-points, 1 k-point for the optics, 22 empty bands): 53 s on 4 vCPUs (Intel Xeon).", "Together these used 21 vCPU-minutes."]}}